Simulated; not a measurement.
{"formula": "Ag4Au4In", "space_group": "I4/mmm", "property": "phonon spectrum", "method": {"name": "harmonic phonons by finite displacements in r²SCAN", "program": "The DFT code for the forces and phonopy 4.13 for the interpolation, with our own scripts for the force constants and sums", "known_error": "In our tests on crystals that r²SCAN makes metals without moments, the entropy at 298 K was typically 2% from the measured one and at worst 13% too low (13 crystals), the highest optical frequency at Γ, without any longitudinal shift, typically 4% and at worst 14% (14), and the zone's boundary wasn't tested."}, "notes": ["The force constants are from frozen waves at 8 distinct wavevectors, on a superlattice that is at least 17 Å across.", "The electrons are smeared by 0.15 eV, which weakens any anomaly that comes from the Fermi surface.", "The sums over the modes are given whether or not the crystal survives to each temperature, and leave out anharmonicity, thermal expansion and the electrons' part.", "The k-points can move a metal's low modes far: in our tests a denser mesh raised one by half in one metal, and made a large imaginary one real in another.", "An instability that the Fermi surface causes between the calculated wavevectors could be missed, as could a weak one to a uniform strain.", "The Debye temperature is that of a Debye spectrum with the same mean frequency, and can lie far from the usual one, which rests on the sound waves.", "The dispersion's lines are in the reciprocal axes of the conventional cell, and run from Γ up to the wave that doubles the primitive cell. A point with * is interpolated, which is least sure for the lowest branches, and can make a real mode imaginary.", "Wavevectors q are in the reciprocal axes of the conventional cell. After ≡ comes the shortest equivalent one.", "The values leave out spin–orbit coupling."], "structure": {"cell": {"a": 8.843, "c": 4.104}, "sites": [["Ag", "8i", 0.3363, 0, 0], ["Au", "8h", 0.3319, 0.3319, 0], ["In", "2a", 0, 0, 0]], "relaxed_in": "r²SCAN", "starting_structure": "a calculated one from the Alexandria database"}, "values": {"has_imaginary_modes": false, "highest_frequency_cm-1": 154, "optical_frequencies_at_gamma_cm-1": [51, 60, 62, 62, 71, 73, 78, 78, 81, 81, 81, 85, 108, 112, 116, 116, 118, 124, 124, 133, 133, 134, 138, 141], "frequencies_at_zone_boundary_cm-1": {"q = (1/2, 1/2, 0)": [37, 38, 38, 40, 57, 58, 63, 65, 72, 76, 80, 81, 81, 83, 91, 92, 100, 102, 105, 106, 125, 128, 129, 137, 140, 140, 151], "q = (0, 0, 1) ≡ (1, 0, 0)": [38, 38, 42, 42, 49, 49, 62, 67, 75, 75, 79, 85, 89, 89, 90, 90, 108, 108, 111, 111, 118, 118, 132, 132, 137, 142, 149], "q = (1/2, 0, 1/2)": [50, 52, 52, 52, 54, 56, 58, 61, 62, 64, 70, 73, 81, 82, 82, 85, 98, 111, 114, 123, 125, 136, 136, 139, 142, 144, 154]}, "dispersion_cm-1": {"(ζ, 0, 0)": {"ζ = 0": [0, 0, 0, 51, 60, 62, 62, 71, 73, 78, 78, 81, 81, 81, 85, 108, 112, 116, 116, 117, 124, 124, 133, 133, 134, 138, 141], "ζ = 1/2*": [21, 29, 49, 50, 54, 55, 56, 68, 70, 71, 80, 81, 85, 86, 89, 98, 100, 105, 113, 118, 121, 125, 127, 131, 140, 143, 147], "ζ = 1": [38, 38, 42, 42, 49, 49, 62, 67, 75, 75, 79, 85, 89, 89, 90, 90, 108, 108, 111, 111, 118, 118, 132, 132, 137, 142, 149]}, "(ζ, ζ, 0)": {"ζ = 0": [0, 0, 0, 51, 60, 62, 62, 71, 73, 78, 78, 81, 81, 81, 85, 108, 112, 116, 116, 117, 124, 124, 133, 133, 134, 138, 141], "ζ = 1/4*": [19, 21, 40, 50, 53, 59, 61, 69, 69, 72, 79, 82, 84, 85, 88, 100, 103, 109, 112, 118, 124, 125, 128, 135, 138, 139, 147], "ζ = 1/2": [37, 38, 38, 40, 57, 58, 63, 65, 72, 76, 80, 81, 81, 83, 91, 92, 100, 102, 105, 106, 125, 128, 129, 137, 140, 140, 151]}, "(0, 0, ζ)": {"ζ = 0": [0, 0, 0, 51, 60, 62, 62, 71, 73, 78, 78, 81, 81, 81, 85, 108, 112, 116, 116, 117, 124, 124, 133, 133, 134, 138, 141], "ζ = 1/2*": [52, 52, 52, 52, 53, 54, 61, 61, 66, 66, 66, 70, 70, 73, 95, 95, 105, 109, 110, 127, 129, 129, 134, 144, 145, 145, 146], "ζ = 1": [38, 38, 42, 42, 49, 49, 62, 67, 75, 75, 79, 85, 89, 89, 90, 90, 108, 108, 111, 111, 118, 118, 132, 132, 137, 142, 149]}}, "density_of_states": {"bin_width_cm-1": 10, "percent_of_modes": [0, 0, 1, 3, 7, 12, 10, 11, 10, 7, 6, 4, 7, 11, 8, 1]}, "mean_frequency_cm-1": 90, "mean_frequency_by_element_cm-1": {"Ag": 103, "Au": 74, "In": 102}, "debye_temperature_of_the_mean_frequency_K": 173, "widest_gap_cm-1": 0, "zero_point_energy_meV_per_atom": 16.8, "vibrational_free_energy_meV_per_atom": {"50 K": 15, "100 K": 7, "200 K": -26, "298 K": -70, "600 K": -250, "1000 K": -550}, "vibrational_entropy_J_per_K_mol_atoms": {"50 K": 9.6, "100 K": 22.4, "200 K": 38.3, "298 K": 48.0, "600 K": 65.3, "1000 K": 78.0}, "isochoric_heat_capacity_J_per_K_mol_atoms": {"50 K": 14.8, "100 K": 21.4, "200 K": 24.0, "298 K": 24.5, "600 K": 24.8, "1000 K": 24.9}, "isochoric_specific_heat_at_298_K_J_per_g_K": 0.165, "mean_on_site_force_constant_N_per_m": {"Ag": 75, "Au": 74, "In": 77}, "rms_displacement_along_one_axis_at_298_K_Å": {"Ag": 0.107, "Au": 0.108, "In": 0.105}, "rms_displacement_along_one_axis_at_0_K_Å": {"Ag": 0.042, "Au": 0.037, "In": 0.041}, "rms_displacement_by_axis_at_298_K_Å": {"Ag": {"c": 0.107, "perpendicular to c": 0.107}, "Au": {"c": 0.108, "perpendicular to c": 0.109}, "In": {"c": 0.106, "perpendicular to c": 0.104}}}, "ground_state": {"method": "r²SCAN", "program": "dft", "energy_above_hull_meV_per_atom": 20, "magnetic_order": "none"}, "notes_on_the_results": {"notes": ["The zone's boundary is listed only where a wave doubles the cell. The softest mode there has 80% of its kinetic energy on Au and 11% on In, and moves the atoms mostly perpendicular to c. Au moves furthest.", "The spectrum has no gap wider than 6 cm⁻¹."]}, "run_times": {"this_property": ["r²SCAN single point (9 atoms, 648 k-points): 31 s on 4 vCPUs (Intel Xeon).", "r²SCAN single point, 44 runs: from 40 s (9 atoms, 648 k-points) to 40 min (54 atoms, 108 k-points) on 16 vCPUs (Intel Xeon), summing to 4.8 h.", "phonopy, phonon spectrum and thermal properties from given force constants (9 atoms): 2 s on 4 vCPUs (AMD EPYC).", "phonopy, phonon density of states from given force constants (9 atoms): 2 s on 4 vCPUs (AMD EPYC).", "phonopy, phonon dispersion from given force constants (9 atoms): 2 s on 4 vCPUs (AMD EPYC).", "Together these used 76 vCPU-hours."]}}